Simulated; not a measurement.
{"formula": "La2ScAl", "space_group": "P4mm", "property": "relaxed structure and formation energy", "method": {"name": "r²SCAN", "program": "dft", "known_error": "On alloys and other crystals with few anions or none in our tests, it missed measured formation enthalpies by 0.05 eV per atom and volumes by 1.5% on average. Its competing phases and elements may have used any of our builds. Put on one zero, their energies agreed within 0.13 meV per atom in nine of ten, but about one magnetic run in fifty ended in another state."}, "notes": ["A learned potential took the relaxation's first steps, and DFT finished it. No distortion of lower symmetry was looked for, except any that an order of spins or orbitals brings, so the crystal may be unstable against one.", "The hull is built from a list of measured and predicted phases of these elements, in the same method. Most of those were relaxed by a learned potential and then loosely by DFT, which in a few left the potential's cell as it was.", "In our tests the cohesive energies of 22 transition metals missed by 0.4 eV per atom on average, and a compound carries its elements' errors in proportion.", "The states at the Fermi level are averaged over about 0.1 eV.", "A label such as La1 counts that element's sites, in the structure's order.", "The formation energy is relative to double hcp La, hcp Sc (ferromagnetic in r²SCAN, unlike the real metal; the moments lower that metal by about 40 meV per Sc atom) and fcc Al.", "Our list of phases has no other structure of this formula, so none was compared.", "r²SCAN can give a metal moments that are too large, or that the real one lacks, and can choose the wrong order."], "values": {"formation_energy_eV_per_atom": -0.182, "energy_above_hull_meV_per_atom": 89, "cohesive_energy_eV_per_atom": 4.05, "band_gap_eV": 0.0, "states_at_fermi_level_per_eV_per_atom": 0.83, "unenhanced_sommerfeld_coefficient_mJ_per_K2_per_mol_of_atoms": 1.96, "density_g_per_cm3": 5.05, "volume_Å3_per_atom": 28.75, "magnetic_order": "antiferromagnetic", "kind_of_order_is_decided_in_this_method": true, "net_moment_μB_per_formula_unit": 0.0, "dimensions_of_bonding": 3, "is_polar": true, "nearest_neighbours_Å": {"Sc–Al": 2.96, "La–Al": 3.32, "La–Sc": 3.5}, "neighbours": {"La1": "4 Al at 3.32 Å, 1 Sc at 3.59 Å and 8 La (4 at 3.63 and 4 at 3.78 Å)", "La2": "4 Sc at 3.50 Å, 8 La (4 at 3.63 and 4 at 3.78 Å) and 1 Al at 3.86 Å", "Sc": "4 Al at 2.96 Å, 5 La (4 at 3.50 and 1 at 3.59 Å) and 4 Sc at 3.63 Å", "Al": "4 Sc at 2.96 Å, 5 La (4 at 3.32 and 1 at 3.86 Å) and 4 Al at 3.63 Å"}, "lowest_mixture_of_other_formulas": [{"formula": "La3Al", "space_group": "P6_3/mmc", "share_of_atoms": 0.667, "formation_energy_eV_per_atom": -0.259, "structure_is_from": "the Materials Project"}, {"formula": "Sc3Al", "space_group": "P6_3/mmc", "share_of_atoms": 0.333, "formation_energy_eV_per_atom": -0.295, "structure_is_from": "the Materials Project"}], "energy_above_that_mixture_meV_per_atom": 89}, "structure": {"cell": {"a": 3.625, "c": 8.752}, "sites": [["La", "1a", 0, 0, 0], ["La", "1b", 0.5, 0.5, 0.3178], ["Sc", "1a", 0, 0, 0.5895], ["Al", "1b", 0.5, 0.5, 0.7589]], "relaxed_in": "r²SCAN", "before_relaxation": {"source": "a calculated one from the Alexandria database", "space_group": "P4mm", "cell": {"a": 3.501, "c": 9.233}, "sites": [["La", "1a", 0, 0, 0], ["La", "1b", 0.5, 0.5, 0.3234], ["Sc", "1a", 0, 0, 0.5887], ["Al", "1b", 0.5, 0.5, 0.766]]}}, "run_times": {"relaxation_and_ground_state": ["The learned potential PET-MAD, first guess at the structure, which DFT may not use (4 atoms): 12 s on 4 vCPUs (AMD EPYC).", "r²SCAN single point, 16 runs: from 10 s (4 atoms, 294 k-points, light settings) to 42 s (8 atoms, 150 k-points, spin-polarised, light settings) on 4 vCPUs (Intel Xeon), summing to 6.6 min.", "r²SCAN single point (8 atoms, 972 k-points, spin-polarised): 56 s on 16 vCPUs (Intel Xeon).", "r²SCAN relaxation, 2 runs (4 atoms, spin-polarised): 53 s (300 k-points, 4 steps) and 1.7 min (324 k-points, 10 steps) on 4 vCPUs (Intel Xeon).", "r²SCAN relaxation, 3 runs (spin-polarised): from 55 s (4 atoms, 1,960 k-points, 5 steps) to 98 s (8 atoms, 972 k-points, 4 steps) on 16 vCPUs (Intel Xeon), summing to 3.6 min.", "r²SCAN single point with band energies (8 atoms, 972 k-points, bands at 124 k-points, spin-polarised): 2.0 min on 16 vCPUs (Intel Xeon).", "Together these used 2.4 vCPU-hours."]}}